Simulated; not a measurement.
{"formula": "Li2PbOsCl8", "space_group": "P-1", "property": "relaxed structure and formation energy", "method": {"name": "r²SCAN+rVV10", "program": "our DFT code"}, "notes": ["The values with spin–orbit coupling rest on a further run, with no atom moved and the spins started along c. All the others leave it out. In our tests on six compounds, our DFT code and VASP differed by 0.01 eV per atom on average in the coupling's effect on the formation energy.", "The hull is built from a list of measured and predicted phases of these elements, in the same method. Most of those were relaxed by a learned potential and then loosely by DFT, which in a few left the potential's cell as it was.", "In our tests the cohesive energies of 22 transition metals missed by 0.4 eV per atom on average, and a compound carries its elements' errors in proportion.", "Without spin–orbit coupling, which lowers free atoms of Tl, Pb, Bi and Po, the cohesive energy is too high.", "A label such as Cl1 counts that element's sites, in the structure's order.", "The formation energy is relative to bcc Li, fcc Pb, hcp Os and Cl₂ molecules.", "Our list of phases has no other structure of this formula, so none was compared.", "Its gap is called direct or indirect in the zone of the magnetic cell, which is twice as large as the crystal's primitive cell and folds its bands.", "Without a U, the gap in r²SCAN+rVV10 of a compound with moments on an open d shell can be several times too narrow.", "The magnetic orders were compared without spin–orbit coupling, which is strong on Os, and can change which is lowest.", "r²SCAN+rVV10 can choose the wrong magnetic order, or give one to a crystal that really has none."], "structure": {"cell": {"a": 6.13, "b": 6.35, "c": 8.103, "alpha": 67.67, "beta": 89.1, "gamma": 79.63}, "sites": [["Li", "2i", 0.4672, 0.3233, 0.1927], ["Pb", "1a", 0, 0, 0], ["Os", "1b", 0, 0, 0.5], ["Cl", "2i", 0.0778, 0.2693, 0.2188], ["Cl", "2i", 0.142, 0.2122, 0.6405], ["Cl", "2i", 0.3457, 0.7739, 0.5209], ["Cl", "2i", 0.4343, 0.7258, 0.0723]], "relaxed_in": "r²SCAN+rVV10", "before_relaxation": {"source": "a calculated one from the Alexandria database", "space_group": "P-1", "cell": {"a": 6.352, "b": 6.823, "c": 8.264, "alpha": 67.89, "beta": 87.89, "gamma": 79.73}, "sites": [["Li", "2i", 0.4685, 0.3368, 0.1898], ["Pb", "1a", 0, 0, 0], ["Os", "1b", 0, 0, 0.5], ["Cl", "2i", 0.1058, 0.2305, 0.2244], ["Cl", "2i", 0.1339, 0.1981, 0.6386], ["Cl", "2i", 0.3309, 0.7737, 0.5383], ["Cl", "2i", 0.4062, 0.7193, 0.0641]]}}, "values": {"formation_energy_eV_per_atom": -1.302, "energy_above_hull_meV_per_atom": 56, "cohesive_energy_eV_per_atom": 3.42, "band_gap_eV": 0.37, "gap_is_direct": false, "least_direct_gap_eV": 0.46, "density_g_per_cm3": 4.03, "volume_Å3_per_atom": 23.88, "magnetic_order": "antiferromagnetic", "kind_of_order_is_decided_in_this_method": true, "net_moment_μB_per_formula_unit": 0.0, "formation_energy_with_spin_orbit_eV_per_atom": -1.283, "band_gap_with_spin_orbit_eV": 0.36, "dimensions_of_bonding": 3, "is_polar": false, "nearest_neighbours_Å": {"Os–Cl": 2.3, "Li–Cl": 2.33, "Pb–Cl": 2.84}, "neighbours": {"Li": "4 Cl at 2.33 to 2.47 Å [LiCl₄, with angles of 95 to 135°]", "Pb": "6 Cl (2 at 2.84, 2 at 2.90 and 2 at 2.99 Å) [PbCl₆ octahedron, angles 69 to 111°]", "Os": "6 Cl (2 at 2.30, 2 at 2.34 and 2 at 2.38 Å) [OsCl₆ octahedron]", "Cl1": "1 Os at 2.38 Å, 1 Li at 2.47 Å and 1 Pb at 2.99 Å", "Cl2": "1 Os at 2.34 Å and 1 Pb at 2.90 Å (Os–Cl–Pb 101°)", "Cl3": "1 Os at 2.30 Å and 1 Li at 2.41 Å", "Cl4": "2 Li at 2.33 and 2.34 Å (85° apart) and 1 Pb at 2.84 Å"}, "shortest_distances_of_other_pairs_Å": {"Li–Li": 3.15, "Li–Os": 3.88}, "lowest_mixture_of_other_formulas": [{"formula": "PbOsCl6", "space_group": "C2/c", "share_of_atoms": 0.667, "formation_energy_eV_per_atom": -0.974, "structure_is_from": "Alexandria"}, {"formula": "LiCl", "space_group": "Fm-3m", "share_of_atoms": 0.333, "formation_energy_eV_per_atom": -2.126, "structure_is_from": "the Materials Project"}], "energy_above_that_mixture_meV_per_atom": 56}, "notes_on_the_results": {"notes": ["DFT reaches this structure both by itself and after a learned potential has taken the relaxation's first steps. No distortion of lower symmetry was looked for, except any that an order of spins or orbitals brings, so the crystal may be unstable against one.", "Through its 4 Cl, Li shares an edge with 1 Li, and corners with 3 Pb and 2 Os. Through its 6 Cl, Pb shares edges with 2 Os, and corners with 6 Li. Through its 6 Cl, Os shares edges with 2 Pb, and corners with 4 Li.", "Spin–orbit coupling changes the gap by at most a third, and on average narrows the direct gaps by under a third of the least one, so the bands are taken not to be inverted by it."], "on_the_method": {"known_error": "On compounds with a large volume per atom in our tests, it missed measured formation enthalpies by 0.06 eV per atom and volumes by 1.7% on average. Its competing phases and elements may have used any of our builds. Put on one zero, their energies agreed within 0.13 meV per atom in nine of ten, but about one magnetic run in fifty ended in another state."}}, "run_times": {"relaxation_and_ground_state": ["The learned potential PET-MAD, first guess at the structure, which DFT may not use (12 atoms): 11 s on 4 vCPUs (Intel Xeon).", "Our DFT code, r²SCAN+rVV10 single point, 25 runs (spin-polarised): from 7 s to 39 s (both of those: 24 atoms, 24 k-points, light settings) on 16 vCPUs, summing to 6.3 min.", "Our DFT code, r²SCAN+rVV10 single point (12 atoms, 48 k-points, light settings): 12 s on 4 vCPUs (Intel Xeon).", "Our DFT code, r²SCAN+rVV10 relaxation, 3 runs (12 atoms, spin-polarised): from 8 s (36 k-points, 2 steps) to 35 s (72 k-points, 7 steps) on 16 vCPUs, summing to 64 s.", "Our DFT code, r²SCAN+rVV10 single point with band energies, 4 runs (24 atoms, spin-polarised): from 15 s (24 k-points, bands at 12 k-points) to 76 s (72 k-points, bands at 143 k-points) on 16 vCPUs (Intel Xeon), summing to 2.6 min.", "Our DFT code, r²SCAN+rVV10+SOC single point with band energies, 2 runs (24 atoms, 24 k-points): 36 s (with a search for the band edges over many further k-points) and 63 s (bands at 12 k-points) on 16 vCPUs (Intel Xeon).", "Together these used 3.1 vCPU-hours."]}}